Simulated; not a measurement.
{"formula": "BaHfS3", "space_group": "Pnma", "property": "Bader charges", "method": {"name": "r²SCAN, with Bader's analysis of the density", "program": "our DFT code", "known_error": "In our tests on over 100 crystals, our DFT code's and VASP's mean charges of an element differed by 0.01 e in the median, and by about 0.3 e at most, in perchlorates, where our DFT code's match a calculation with all the electrons."}, "notes": ["A Bader charge is not an oxidation state: in a salt it's usually smaller, and in an alloy it also counts how the atoms share the space.", "Our own script averages the atoms' charges, and gives any maximum of the density on a bond between two like atoms of a non-metal or metalloid to those atoms.", "The values leave out spin–orbit coupling.", "The remaining notes are on the crystal's structure and ground state.", "A crystal with this formula and space group has been made, but this one began from another, predicted structure, and needn't have the same arrangement of atoms.", "The gap in r²SCAN is typically 20 to 30% too narrow, by our tests."], "structure": {"cell": {"a": 8.785, "b": 3.864, "c": 14.423}, "sites": [["Ba", "4c", 0.0638, 0.25, 0.1751], ["Hf", "4c", 0.3364, 0.25, 0.9418], ["S", "4c", 0.2185, 0.25, 0.7897], ["S", "4c", 0.3269, 0.25, 0.5049], ["S", "4c", 0.4793, 0.25, 0.1022]], "relaxed_in": "r²SCAN", "starting_structure": "a calculated one from the Materials Project"}, "values": {"mean_charges_e": {"Ba": 1.5, "Hf": 2.26, "S": -1.25}, "mean_basin_volumes_Å3": {"Ba": 25.2, "Hf": 12.4, "S": 28.2}}, "ground_state": {"method": "r²SCAN", "program": "our DFT code", "energy_above_hull_meV_per_atom": 0, "magnetic_order": "none"}, "run_times": {"this_property": ["Our DFT code, r²SCAN single point with Bader charges (20 atoms, 84 k-points): 36 s on 4 vCPUs (AMD EPYC)."]}}